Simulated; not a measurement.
{"formula": "BaTiO3", "space_group": "Amm2", "property": "point defect", "of": {"defect": "Al on Ti's site"}, "method": {"name": "HSE06 supercell at one k-point, with the atoms relaxed from where r²SCAN left them after a search in PBEsol, and corrected for its size, with r²SCAN's changes of energy in a larger supercell of 130 atoms", "program": "VASP 6.6.1, with our DFT code for the band gap and the permittivities, and pydefect 0.10.1 for the correction", "known_error": "Only two deep acceptors' levels were checked, which were 0.06 and 0.13 eV deeper than measured; it binds localised holes less deeply than our study in r²SCAN, by up to 2 eV in the widest gaps; those tests had no larger supercell and no relaxation in the hybrid."}, "notes": ["Charges from +1 to −1 were calculated, in a supercell of 60 atoms whose images lie 9.8 Å apart. There, at one mean-value k-point, away from Γ, VASP relaxed 14 defect structures with PBEsol, and then, with r²SCAN, the best at each charge that the defect held. A relaxation stops, often at its first step in the second functional, once it is predicted to gain under 4 meV more in the first or 8 meV in the second, and that gain is counted. One that runs out of steps may have up to 50 meV left. The size correction (after Kumagai and Oba) uses a static permittivity taken as 22 to over 200 by axis. In our DFT code's perturbation theory with r²SCAN a polar vibration is imaginary, at 74i cm⁻¹, so the crystal has no static permittivity of its own, and that vibration is taken as real and very soft.", "This Al has no valence electron left to give once the defect's charge is −1, so at +1 the further holes are on the host's atoms, some of which may have formed a new bond. Only the nearest neighbours are listed, so longer bonds may be left out.", "In such a compound of Ti, HSE06's gap may be too wide as well as too narrow, and the levels' depths err with it.", "The remaining notes are on the crystal's structure and ground state.", "The gap in r²SCAN is typically 20 to 30% too narrow, by our tests."], "caution": "Some of these results are doubtful; see the notes after them.", "values": {"host_band_gap_eV": 3.93, "stable_charges": [1, -1], "transition_levels": [{"charges": "+1/-1", "above_valence_band_eV": 0.92, "below_conduction_band_eV": 3.01}]}, "structure": {"cell": {"a": 3.963, "b": 5.716, "c": 5.749}, "sites": [["Ba", "2a", 0, 0, 0], ["Ti", "2b", 0.5, 0, 0.4844], ["O", "2a", 0, 0, 0.5181], ["O", "4e", 0.5, 0.243, 0.2713]], "relaxed_in": "r²SCAN", "starting_structure": "a measured one from the Crystallography Open Database"}, "ground_state": {"method": "r²SCAN", "program": "our DFT code", "energy_above_hull_meV_per_atom": 0, "magnetic_order": "none"}, "notes_on_the_results": {"notes": ["By its imaginary polar vibration the perfect crystal would distort at 0 K, and these numbers are for the undistorted form.", "VASP then relaxed the perfect cell and four of the defect's structures in HSE06, on the same lattice. The perfect cell's atoms moved by up to 0.03 Å, which gained 0.13 eV, and the defect's structures were given the same moves beforehand. The valence-band top is the perfect cell's highest level, moved by r²SCAN's step from its k-point to the true top. The gap of 3.93 eV is HSE06's by our DFT code on r²SCAN's structure, plus the 0.18 eV by which relaxing widened it at the cell's k-point.", "With r²SCAN, VASP also relaxed the states that are stable or nearly so in a larger supercell, of 130 atoms whose images lie 12.6 Å apart, and corrected them likewise. That changed their energies by +0.03 eV at +1, −0.02 eV at 0 and +0.08 eV at −1. HSE06 wasn't run in that cell, and its energies at those charges are given the same changes.", "As the Fermi level rises through the gap, the defect's charge goes from +1 to −1. (+1/−1) lies 0.92 eV above the valence-band top and 3.01 eV below the conduction-band bottom. It takes more than one electron at once (negative U), and there the charge 0 lies 0.24 eV higher.", "Counting from the valence-band top, the study from r²SCAN's energies, in HSE06's gap of 3.75 eV on r²SCAN's structure, has (+1/0) unsettled at 0.73 eV; (0/−1) at 0.75 eV. That study's energy at a charge of 0 isn't plain r²SCAN's, whose self-interaction tends to spread a carrier. The trapped hole's energy is taken from its orbital, as calculated in the same structure without that carrier.", "At a charge of −1, it has 6 O at 1.91 to 2.16 Å, where Ti had 6 O at 1.82 to 2.25 Å. At a charge of +1, it has 6 O at 1.83 to 2.08 Å, where Ti had 4 O at 1.82 to 2.00 Å, and lies 0.5 Å off the site.", "The defect's own relaxation in HSE06 gained 0.06 eV at +1, 0.04 eV at 0 and 0.03 eV at −1. With self-interaction taken out, the study in r²SCAN traps a hole 0.75 eV from the valence-band top, at a charge of 0. Methods can differ by half an eV or more on such a carrier, even on one structure.", "The following capture's numbers are only for information, and aren't settled, since one of its two states isn't counted as stable. At a charge of 0 the defect can capture an electron from the conduction-band bottom, which frees 3.24 eV. The atoms then move, by 2.3 amu^½ Å in mass-weighted distance, and give 1.17 eV to phonons, so the emission peaks at 2.08 eV. Of that relaxation, 0.39 eV is the correction for the cell's size, mostly for the ions' polarisation beyond it. The motion and its forces are only those within the cell. By the forces that set off that motion, the phonons' mean energy is 56 meV, and so the Huang–Rhys factor is 21. That makes the band 0.60 eV wide at half its height in the cold, and 0.68 eV at 300 K. The two states' parabolas cross 0.93 eV up, which is the classical barrier to capture without light. Any error in HSE06's gap passes into these energies. This capture is at the level (0/−1), 0.68 eV above the valence-band top and 3.24 eV below the conduction-band bottom. That isn't among the levels above, since the state at a charge of 0 misses being stable by 0.24 eV where it comes nearest. In that state, with one unpaired electron and 69% of the atoms' spin on one O, it has 6 O at 1.92 to 2.25 Å, where Ti had 5 O at 1.82 to 2.25 Å."]}, "run_times": {"this_property": ["Our DFT code, r²SCAN single point, 2 runs (5 atoms): 5 s (128 k-points) and 9 s (600 k-points) on 4 vCPUs (AMD EPYC).", "Our DFT code, HSE06 single point with band energies (5 atoms, 128 k-points, bands at 1 k-point): 14 s on 16 vCPUs (AMD EPYC).", "Our DFT code, r²SCAN single point with band energies (5 atoms, 250 k-points, bands at 4 k-points): 5 s on 4 vCPUs (AMD EPYC).", "Our DFT code, r²SCAN DFPT Γ-point phonons, permittivity and Born charges with their ground state (5 atoms, 128 k-points, further k-points of its own for the field's response): 18 s on 4 vCPUs (AMD EPYC).", "pydefect, finite-size charge corrections, 26 runs: 2 to 4 s each on 4 vCPUs, summing to 73 s.", "Its runs, timed or not, include those on the perfect crystal, and the semilocal search for the defect's structures."]}}